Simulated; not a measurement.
{"formula": "RbBeInI4", "space_group": "P2_1/m", "property": "relaxed structure and formation energy", "method": {"name": "r²SCAN+rVV10", "program": "our DFT code"}, "notes": ["A learned potential took the relaxation's first steps, and DFT finished it. No distortion of lower symmetry was looked for, except any that an order of spins or orbitals brings, so the crystal may be unstable against one.", "The values with spin–orbit coupling rest on a further run, with no atom moved. All the others leave it out. In our tests on six compounds, our DFT code and VASP differed by 0.01 eV per atom on average in the coupling's effect on the formation energy.", "The hull is built from a list of measured and predicted phases of these elements, in the same method. Most of those were relaxed by a learned potential and then loosely by DFT, which in a few left the potential's cell as it was.", "A label such as I1 counts that element's sites, in the structure's order.", "The formation energy is relative to bcc Rb, hcp Be, fcc In and solid I₂.", "Our list of phases has no other structure of this formula, so none was compared.", "The gap of a halide in r²SCAN+rVV10 is typically 25 to 35% too narrow, by our tests.", "With spin–orbit coupling a gap in r²SCAN+rVV10 is usually too narrow, so it needn't be nearer the real one than the gap without."], "values": {"formation_energy_eV_per_atom": -0.93, "energy_above_hull_meV_per_atom": 6, "cohesive_energy_eV_per_atom": 2.81, "band_gap_eV": 2.93, "gap_is_direct": false, "least_direct_gap_eV": 2.98, "density_g_per_cm3": 4.5, "volume_Å3_per_atom": 37.83, "magnetic_order": "none", "formation_energy_with_spin_orbit_eV_per_atom": -0.912, "band_gap_with_spin_orbit_eV": 2.83, "least_direct_gap_with_spin_orbit_eV": 2.89, "dimensions_of_bonding": 3, "is_polar": false, "nearest_neighbours_Å": {"Be–I": 2.4, "In–I": 3.4, "Rb–I": 3.63}, "neighbours": {"Rb": "8 I at 3.63 to 3.96 Å", "Be": "4 I (2 at 2.40, 1 at 2.42 and 1 at 2.44 Å) [BeI₄ tetrahedron]", "In": "9 I at 3.40 to 4.06 Å and 1 Be at 3.78 Å", "I1": "1 Be at 2.44 Å, 4 In (1 at 3.45, 1 at 3.82 and 2 at 4.06 Å) and 1 Rb at 3.63 Å", "I2": "1 Be at 2.42 Å, 1 In at 3.40 Å and 3 Rb (1 at 3.70 and 2 at 3.96 Å)", "I3": "1 Be at 2.40 Å, 2 In at 3.55 and 3.66 Å and 2 Rb at 3.74 Å"}, "lowest_mixture_of_other_formulas": [{"formula": "Rb2BeI4", "space_group": "P2_1/m", "share_of_atoms": 0.5, "formation_energy_eV_per_atom": -1.295, "structure_is_by_analogy": true}, {"formula": "InI", "space_group": "Cmcm", "share_of_atoms": 0.286, "formation_energy_eV_per_atom": -0.522, "structure_is_from": "the Materials Project"}, {"formula": "BeI2", "space_group": "I4_1/acd", "share_of_atoms": 0.214, "formation_energy_eV_per_atom": -0.65, "structure_is_from": "the Materials Project"}], "energy_above_that_mixture_meV_per_atom": 6}, "structure": {"cell": {"a": 7.145, "b": 7.764, "c": 10.189, "beta": 110.45}, "sites": [["Rb", "2e", 0.1805, 0.25, 0.406], ["Be", "2e", 0.6843, 0.25, 0.7865], ["In", "2e", 0.3037, 0.25, 0.9669], ["I", "2e", 0.8653, 0.25, 0.0384], ["I", "2e", 0.9132, 0.25, 0.6586], ["I", "4f", 0.4739, -0.0005, 0.7254]], "relaxed_in": "r²SCAN+rVV10", "before_relaxation": {"source": "a calculated one from the Alexandria database", "space_group": "P2_1/m", "cell": {"a": 7.49, "b": 8.046, "c": 10.306, "beta": 109.44}, "sites": [["Rb", "2e", 0.2048, 0.25, 0.4153], ["Be", "2e", 0.6953, 0.25, 0.7953], ["In", "2e", 0.2889, 0.25, 0.9605], ["I", "2e", 0.8722, 0.25, 0.0402], ["I", "2e", 0.908, 0.25, 0.6595], ["I", "4f", 0.4924, 0.0071, 0.7383]]}}, "notes_on_the_results": {"notes": ["Through its 4 I, Be shares a face with 1 In, and edges with 3 In. Through its 9 I, In shares faces with 1 Be and 2 In, edges with 3 Be and 2 In, and corners with 4 In. That count leaves out Rb.", "No moments survive from a start with parallel spins.", "The band gap is indirect, from the zone-boundary point k = (0.5, 0, 0) to a point near k = (0.5, 0.38, 0). The least direct gap lies at a point near k = (0.5, 0.3, 0). Here k is in the reciprocal axes of the conventional cell."], "on_the_method": {"known_error": "On compounds with a large volume per atom in our tests, it missed measured formation enthalpies by 0.06 eV per atom and volumes by 1.7% on average. Its competing phases and elements may have used any of our builds. Put on one zero, their energies agreed within 0.13 meV per atom in nine of ten, but about one magnetic run in fifty ended in another state."}}, "run_times": {"relaxation_and_ground_state": ["The learned potential PET-MAD, first guess at the structure, which DFT may not use (14 atoms): 9 s on 4 vCPUs (AMD EPYC).", "Our DFT code, r²SCAN+rVV10 single point (14 atoms, 24 k-points, spin-polarised): 23 s on 16 vCPUs (Intel Xeon).", "Our DFT code, r²SCAN+rVV10 single point (14 atoms, 12 k-points): 18 s on 4 vCPUs (Intel Xeon).", "Our DFT code, r²SCAN+rVV10 relaxation, 2 runs (14 atoms): 8 s (72 k-points, 2 steps) and 14 s (24 k-points, 7 steps) on 16 vCPUs.", "Our DFT code, r²SCAN+rVV10 single point with band energies, 2 runs (14 atoms, 24 k-points): 18 s (bands at 57 k-points) and 19 s (bands at 30 k-points) on 16 vCPUs (Intel Xeon).", "Our DFT code, r²SCAN+rVV10+SOC single point with band energies, 2 runs (14 atoms, 12 k-points): 24 s (with a search for the band edges over many further k-points) and 27 s (bands at 15 k-points) on 16 vCPUs (Intel Xeon).", "Together these used 37 vCPU-minutes."]}}